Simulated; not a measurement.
{"formula": "N2O4", "space_group": "P-1", "property": "band gap", "method": {"name": "HSE06, without phonons or spin–orbit coupling, but for the values that name the coupling", "program": "dft", "known_error": "In our tests on crystals of molecules or rare-gas atoms, HSE06's gap was 2 to 4.6 eV narrower than our G₀W₀'s and 3.8 narrower than one measured band gap, though 0.3 above one edge of absorption."}, "notes": ["Coordinates of k are in the reciprocal axes of the conventional cell."], "caution": "The crystal's structure or ground state is in some doubt; see the notes after the results.", "values": {"band_gap_eV": 4.01, "gap_type": "direct", "valence_top_at": "zone-boundary point k = (0, 0, 0.5)", "conduction_bottom_at": "zone-boundary point k = (0, 0, 0.5)", "least_direct_gap_eV": 4.01, "band_gap_with_spin_orbit_eV": 4.01}, "structure": {"cell": {"a": 3.908, "b": 3.916, "c": 5.077, "alpha": 98.52, "beta": 78.51, "gamma": 82.38}, "sites": [["N", "2i", 0.1129, 0.0257, 0.3324], ["O", "2i", 0.0422, 0.7478, 0.7517], ["O", "2i", 0.3805, 0.8238, 0.2458]], "relaxed_in": "r²SCAN+rVV10", "starting_structure": "a calculated one from the Alexandria database"}, "ground_state": {"method": "r²SCAN+rVV10", "program": "dft", "energy_above_hull_meV_per_atom": 13, "band_gap_eV": 2.76, "magnetic_order": "none"}, "notes_on_the_results": {"notes": ["Spin–orbit coupling doesn't change the gap in r²SCAN on this structure, and so is taken not to change HSE06's.", "The remaining notes are on the crystal's structure and ground state.", "The crystal's relaxation moved far from the starting structure.", "The crystal lies 13 meV per atom above another structure of this formula, a measured one (COD 2104473) in space group Im-3."]}, "run_times": {"this_property": ["HSE06 single point with band energies (6 atoms, 144 k-points, bands at 3 k-points): 43 s on 16 vCPUs (AMD EPYC).", "r²SCAN single point, 2 runs (6 atoms): 3 s (144 k-points) and 7 s (560 k-points) on 4 vCPUs (Intel Xeon).", "r²SCAN single point with band energies, 3 runs (6 atoms, 144 k-points): from 3 s (bands at 38 k-points) to 8 s (bands at 412 k-points) on 4 vCPUs (Intel Xeon), summing to 16 s.", "r²SCAN+SOC single point with band energies (6 atoms, 144 k-points, with a search for the band edges): 36 s on 16 vCPUs (AMD EPYC).", "Together these used 23 vCPU-minutes.", "Of these, the runs added for a study of the band edges with spin–orbit coupling used 11 vCPU-minutes."]}}